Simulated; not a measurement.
{"formula": "PaGeSe3", "space_group": "Pmc2_1", "property": "effective masses", "method": {"name": "r²SCAN+rVV10 without spin–orbit coupling or phonons, as the bare bands' conductivity masses, averaged over each edge's carriers at 300 K", "program": "The DFT code and BoltzTraP2 26.3.1", "known_error": "We have no test on magnets or on f bands, whose masses depend strongly on the functional."}, "notes": ["The layers lie in the ac plane.", "A carrier's mass is the harmonic mean over directions.", "The distance to the next band is the least at one k-point, among the states within 0.1 eV of the edge.", "Spin–orbit coupling splits a degenerate valence top, and can make the holes' density-of-states mass lighter.", "The moments are held in their order, which a real crystal may have lost at 300 K. Another order, even of nearly the same energy, can halve or double a heavy mass.", "In reality an actinide's 5f bands are much changed by spin–orbit coupling and by correlation, which are left out, so the figures for any edge that is made of them are only a rough guide.", "The remaining notes are on the crystal's structure and ground state.", "Few compounds of Pa have been made, so a missing competing phase is likelier than usual.", "A partly filled 5f shell has several states in r²SCAN, and a calculation can end in one that is up to 0.1 eV per atom above the lowest, with another gap and another ranking of the magnetic orders.", "r²SCAN puts the filled 5f levels of protactinium too high and the empty ones too low, so the real gap may be much wider than r²SCAN's.", "The ground state's band edges weren't searched for again with spin–orbit coupling, so its gap with that may be too wide. The ground state's two gaps alone don't show whether spin–orbit coupling has inverted the bands.", "r²SCAN+rVV10 can choose the wrong magnetic order, or give one to a crystal that really has none."], "caution": "Some of these results are doubtful; see the notes after them.", "structure": {"cell": {"a": 3.738, "b": 11.161, "c": 6.851}, "sites": [["Pa", "2a", 0, 0.1216, 0], ["Ge", "2b", 0.5, 0.3746, 0.2644], ["Se", "2a", 0, 0.2368, 0.3774], ["Se", "2b", 0.5, 0.0274, 0.7077], ["Se", "2b", 0.5, 0.3098, 0.9149]], "relaxed_in": "r²SCAN+rVV10", "starting_structure": "a calculated one from the Alexandria database"}, "values": {"electron_mass_mₑ": 2.9, "electron_masses_by_direction_mₑ": {"along a": 1.1, "along c": 12, "along b": 20}, "electron_mass_within_layers_mₑ": 2.0, "electron_density_of_states_mass_mₑ": 5.2, "effective_density_of_conduction_states_at_300_K_per_cm3": 3e+20, "distance_to_the_next_conduction_band_of_its_spin_eV": 0.0, "hole_mass_mₑ": 1.2, "hole_masses_by_direction_mₑ": {"along c": 0.8, "along a": 1.0, "along b": 6.2}, "hole_mass_within_layers_mₑ": 0.89, "hole_density_of_states_mass_mₑ": 2.1, "effective_density_of_valence_states_at_300_K_per_cm3": 7.6e+19, "distance_to_the_next_valence_band_of_its_spin_eV": 0.0}, "ground_state": {"method": "r²SCAN+rVV10", "program": "dft", "energy_above_hull_meV_per_atom": 90, "magnetic_order": "antiferromagnetic"}, "notes_on_the_results": {"notes": ["Two bands of one spin meet at the valence top, to within 5 meV.", "HSE06 puts a band edge in another valley, so the masses may differ from these.", "The magnetic cell is twice as large as the crystal's primitive cell. That folds the bands, so the next band can be the same one, brought from another wavevector.", "The remaining notes are on the crystal's structure and ground state.", "The ground state's moments on protactinium are the spins alone, without the orbital moments that spin–orbit coupling brings. The real moments on protactinium, and their order, may be quite different, or they may vanish."]}, "run_times": {"this_property": ["r²SCAN+rVV10 single point with band energies, 7 runs (20 atoms, 168 k-points, spin-polarised): from 66 s (bands at 2 k-points) to 6.8 min (bands at 320 k-points) on 16 vCPUs, summing to 21 min.", "BoltzTraP2, band interpolation and Boltzmann transport (20 atoms, 28 bands, 373 irreducible k-points): 10 s on 4 vCPUs (AMD EPYC).", "Together these used 5.7 vCPU-hours."]}}